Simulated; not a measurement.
{"formula": "Cs2CaMnF6", "space_group": "Fm-3m", "property": "band gap", "method": {"name": "HSE06, without phonons or spin–orbit coupling", "program": "dft"}, "notes": ["The least direct gap is taken within one spin.", "Excitations within a partly filled d shell can absorb light far below this gap.", "The remaining notes are on the crystal's structure and ground state.", "r²SCAN+U can choose the wrong magnetic order, or give one to a crystal that really has none."], "caution": "The crystal's structure or ground state is in some doubt; see the notes after the results.", "values": {"band_gap_eV": 5.98, "gap_type": "indirect", "valence_top_at": "L", "conduction_bottom_at": "Γ", "least_direct_gap_eV": 6.13, "least_direct_gap_at": "Γ", "sizes_of_the_largest_moments_within_atomic_spheres_μB": {"Mn": 4.31}}, "structure": {"cell": {"a": 8.84}, "sites": [["Cs", "8c", 0.25, 0.25, 0.25], ["Ca", "4a", 0, 0, 0], ["Mn", "4b", 0.5, 0.5, 0.5], ["F", "24e", 0.2568, 0, 0]], "relaxed_in": "r²SCAN+U (U = 1.7 eV on Mn)", "starting_structure": "a guess, made by putting other elements into another crystal's structure, and relaxing or resizing it with learned potentials"}, "ground_state": {"method": "r²SCAN+U", "program": "dft", "energy_above_hull_meV_per_atom": 0, "band_gap_eV": 4.96, "magnetic_order": "ferromagnetic", "kind_of_order_is_decided_in_this_method": false}, "notes_on_the_results": {"notes": ["Both edges belong to the majority spin.", "The remaining notes are on the crystal's structure and ground state.", "The magnetic order is undecided, since the lowest states are too close to rank with confidence.", "The gap depends on the order: in r²SCAN+U and on the same k-points, another state, with opposed spins and no net moment, has a gap that is 0.26 eV wider."], "on_the_method": {"known_error": "We have no test on such salts of divalent manganese, and in our tests on ten ionic halides without moments, to which it gave 4 to 6 eV, HSE06 was 1.1 to 2.6 eV narrower than the measured band gap."}}, "run_times": {"this_property": ["HSE06 single point with band energies (10 atoms, 3×3×3 k-mesh, bands at 3 k-points, spin-polarised): 9 s on 16 vCPUs (AMD EPYC)."]}}